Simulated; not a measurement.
{"formula": "FeNi3Zn", "space_group": "C2/m", "property": "relaxed structure and formation energy", "method": {"name": "r²SCAN", "program": "dft", "known_error": "On magnetic metals in our tests, it missed measured formation enthalpies by 0.08 eV per atom and volumes by 2% on average. Its competing phases and elements may have used any of our builds. Put on one zero, their energies agreed within 0.13 meV per atom in nine of ten, but about one magnetic run in fifty ended in another state."}, "notes": ["A learned potential took the relaxation's first steps, and DFT finished it. No distortion of lower symmetry was looked for, except any that an order of spins or orbitals brings, so the crystal may be unstable against one.", "The hull is built from a list of measured and predicted phases of these elements, in the same method. Most of those were relaxed by a learned potential and then loosely by DFT, which in a few left the potential's cell as it was.", "In our tests the cohesive energies of 22 transition metals missed by 0.4 eV per atom on average, and a compound carries its elements' errors in proportion.", "The states at the Fermi level are averaged over about 0.1 eV.", "A label such as Ni1 counts that element's sites, in the structure's order.", "The formation energy is relative to ferromagnetic bcc Fe, ferromagnetic fcc Ni and hcp Zn.", "Our list of phases has no other structure of this formula, so none was compared.", "r²SCAN puts the magnetic metals Cr, Fe and Co too low in energy beside many of their compounds, so one that has been made can seem unstable, most of all where that element is among its competing phases. In our tests, the formation energies of CoSb, Co₂P, Zr₂Co, HfCo₂, FeGe, FeSi and Cr₃Si lay about 0.1 to 0.2 eV per atom above measured ones, but those of Pt's alloys with Cr or Fe (CrPt₃, FePt, FePt₃ and Fe₃Pt) lay about as far below.", "r²SCAN can give a metal moments that are too large, or that the real one lacks, and can choose the wrong order."], "structure": {"cell": {"a": 12.582, "b": 3.612, "c": 4.994, "beta": 98.17}, "sites": [["Fe", "4i", 0.099, 0, 0.038], ["Ni", "4i", 0.0975, 0, 0.5442], ["Ni", "4i", 0.3016, 0, 0.1493], ["Ni", "4i", 0.4996, 0, 0.254], ["Zn", "4i", 0.2999, 0, 0.6514]], "relaxed_in": "r²SCAN", "before_relaxation": {"source": "a calculated one from the Alexandria database", "space_group": "C2/m", "cell": {"a": 12.742, "b": 3.643, "c": 5.03, "beta": 98.83}, "sites": [["Fe", "4i", 0.0974, 0, 0.0345], ["Ni", "4i", 0.0978, 0, 0.5429], ["Ni", "4i", 0.3014, 0, 0.1498], ["Ni", "4i", 0.4984, 0, 0.2497], ["Zn", "4i", 0.3013, 0, 0.6544]]}}, "values": {"formation_energy_eV_per_atom": -0.11, "energy_above_hull_meV_per_atom": 65, "cohesive_energy_eV_per_atom": 4.13, "band_gap_eV": 0.0, "states_at_fermi_level_per_eV_per_atom": 0.59, "unenhanced_sommerfeld_coefficient_mJ_per_K2_per_mol_of_atoms": 1.4, "density_g_per_cm3": 8.79, "volume_Å3_per_atom": 11.23, "magnetic_order": "ferromagnetic", "kind_of_order_is_decided_in_this_method": true, "net_moment_μB_per_formula_unit": 4.57, "dimensions_of_bonding": 3, "is_polar": false, "nearest_neighbours_Å": {"Ni–Ni": 2.43, "Fe–Ni": 2.46, "Ni–Zn": 2.48}, "neighbours": {"Fe": "9 Ni (3 at 2.46, 2 at 2.52 and 4 at 2.53 Å), 1 Fe at 2.47 Å and 2 Zn at 2.59 Å [cuboctahedron]", "Ni1": "7 Ni at 2.43 to 2.58 Å, 2 Fe at 2.46 and 2.53 Å and 3 Zn (2 at 2.50 and 1 at 2.53 Å) [cuboctahedron]", "Ni2": "3 Fe (2 at 2.46 and 1 at 2.53 Å), 5 Ni (1 at 2.47, 2 at 2.57 and 2 at 2.58 Å) and 4 Zn (1 at 2.48, 2 at 2.50 and 1 at 2.51 Å) [cuboctahedron]", "Ni3": "7 Ni at 2.46 to 2.54 Å, 1 Zn at 2.50 Å and 4 Fe (2 at 2.52 and 2 at 2.53 Å) [cuboctahedron]", "Zn": "8 Ni at 2.48 to 2.53 Å, 2 Zn at 2.57 Å and 2 Fe at 2.59 Å [cuboctahedron]"}, "lowest_mixture_of_other_formulas": [{"formula": "FeNi3", "space_group": "Pm-3m", "share_of_atoms": 0.4, "formation_energy_eV_per_atom": -0.13, "structure_is_from": "the Materials Project"}, {"formula": "NiZn", "space_group": "P4/mmm", "share_of_atoms": 0.4, "formation_energy_eV_per_atom": -0.254, "structure_is_from": "the Materials Project"}, {"formula": "FeNi", "space_group": "P4/mmm", "share_of_atoms": 0.2, "formation_energy_eV_per_atom": -0.105, "structure_is_from": "the Materials Project"}], "energy_above_that_mixture_meV_per_atom": 65}, "run_times": {"relaxation_and_ground_state": ["The learned potential PET-OMat, first guess at the structure, which DFT may not use (10 atoms): 11 s on 4 vCPUs (Intel Xeon).", "r²SCAN single point, 2 runs (10 atoms): 14 s (432 k-points, light settings) and 15 s (80 k-points, spin-polarised) on 4 vCPUs (Intel Xeon).", "r²SCAN single point, 19 runs (spin-polarised): from 8 s (10 atoms, 432 k-points, light settings) to 80 s (40 atoms, 225 k-points) on 16 vCPUs, summing to 8.5 min.", "r²SCAN relaxation, 5 runs (spin-polarised): from 20 s (10 atoms, 360 k-points, 6 steps) to 71 s (40 atoms, 90 k-points, 6 steps) on 16 vCPUs (AMD EPYC), summing to 3.0 min.", "r²SCAN single point with band energies, 2 runs (10 atoms, 768 k-points, bands at 257 k-points, spin-polarised): 22 to 34 s each on 16 vCPUs (AMD EPYC).", "Together these used 3.4 vCPU-hours."]}}